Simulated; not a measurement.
{"subject": "Diffusion of one Si adatom on Ge(100)-(2×1), with one H on each dimer atom", "series": ["Adatoms on Ge(100)-(2×1), with one H on each dimer atom, in which the adatom changes"], "substrate": "The cell has Ge₅₆H₂₄ and one adatom, in 11.31 × 11.31 Å at 90°, and is 26.2 Å high. The slab was cut from the bulk crystal, with 7 atomic layers and an H-capped back. The lowest 2 layers and their H are held. Its lattice constants are r²SCAN+rVV10's. The clean slab was relaxed in each semilocal method, also from one random shake, which found nothing lower by over 0.02 eV.", "method": {"r²SCAN+rVV10": "Plane-wave PAW in the DFT code, with a cutoff of 510 eV (the middle of a smooth one), 2 × 2 k-points shifted off Γ, Gaussian smearing of 0.01 eV extrapolated to zero, and a dipole correction. Spin is collinear, with a free moment. Each site and saddle is converged to 0.03 eV/Å on DFT's own forces, and each saddle's DFT curvature along its path is negative or nearly zero, unless a doubt says otherwise. Forces had an SCF tolerance of 1e-6 eV an atom, which is looser than the default. Each energy had the default, and the program's search for lower electronic states.", "rev-vdW-DF2": "Converged in the same way in the same cell, with a cutoff of 510 eV. r²SCAN+rVV10's points didn't give its barriers, so it had a search of its own, from those paths.", "PBEsol": "Converged in the same way in the same cell, with a cutoff of 510 eV. r²SCAN+rVV10's points didn't give its barriers, so it had a search of its own, from those paths.", "HSE06+D3(BJ)": "Single points on r²SCAN+rVV10's structures, at 510 eV, with the search for lower electronic states. D3 has its published weights, under which its coefficients can jump along a path, so the barriers are HSE06's without it. Only each route's highest saddle was repeated.", "search": "The learned potential PET-MAD-S v1.6.0, corrected to this case's 229 r²SCAN+rVV10 points, proposed the structures. From 16 unlike places it found 25 sites and traced 125 paths between sites. Exchange with the surface's atoms isn't covered. Every energy here is DFT's, but which sites a saddle joins, and the stability of each point in other directions, rest on that corrected potential. Two uncorrected potentials also relaxed starts on and between the surface's caps. DFT tried 4 proposals of theirs, which gave a site under the lowest until then. Routes that stop at a minimum beneath the surface weren't sought.", "left_out": "The energies have no zero-point or thermal part, and no spin–orbit coupling. The cell is neutral, and the surface has no defects but those named."}, "known_errors": ["Against 87 measured barriers on flat faces, mostly of metals, r²SCAN+rVV10's median error is 26% (0.08 eV), more often too high than too low, which misses our mark of 20%. Between cases that share an adatom or a substrate and differ by over 0.1 eV, it has the right order in 169 of 186 pairs, with a mean error of 47% of the mean difference. The measurements have errors too, and those of different laboratories sometimes differ severalfold. Only 9 of them aren't on metals (Ge(001), Si(001), TiO2(110), graphene), and there the median error is 31% (0.09 eV), or 26% in PBEsol.", "Against 26 measured adsorption energies of metal atoms, nearly all on metals, r²SCAN+rVV10's median error is 26% (0.53 eV; always guessing the measured median gives 15%), and it binds too strongly in 21. That misses our mark of 10%.", "A harder search from other starts, begun on another potential, was made for 19 random cases of this sort (4 slower ones, on the less symmetric faces above all, had not ended, and may do worse). It changed 1 of 18 barriers by over 0.03 eV (+0.12 eV), and 3 more had a value in only one of the searches. Rearranged structures are only met by chance, and it met one over 0.1 eV below the usual search's lowest in 4 of those cases. In one its lowest site was 0.1 eV (3%) lower.", "Thicker or wider slabs of this sort weren't tried with an adatom."], "meanings": "An adsorption energy is from the clean slab and the free atom, and is negative where the atom binds. A barrier for hopping is the highest saddle on the lowest route that was found from the adatom's lowest site to a copy of it, less that site's energy. A structure counts as rearranged, and not as a site, if an atom of the slab has left its place, or if the adatom lies over 2 Å below where it would touch the slab from above (by covalent radii). Hydrogen isn't counted in that height, and at a site the hydrogens may have turned, and one may have left its atom, by up to 4.2 Å.", "doubts": ["Some of these results are doubtful; see the notes after them."], "energies_eV": {"barrier for hopping, in any other direction": {"rev-vdW-DF2": 0.824}, "adsorption energy": {"r²SCAN+rVV10": -3.045, "PBEsol": -3.266, "HSE06+D3(BJ)": -3.165}}, "not_found": ["r²SCAN+rVV10 has no barrier for hopping in the easiest direction, as it didn't converge on the starting site.", "PBEsol has no barrier for hopping in the easiest direction, as its search ended with no route whose site and highest saddle it had both matched to converged ones.", "The barrier for hopping in the easiest direction isn't given in rev-vdW-DF2, as rev-vdW-DF2's lowest route runs below the site from which it starts, by 0.13 eV on the corrected potential, so the atom may be trapped on the way. That route's top lies 0.82 eV above the site.", "r²SCAN+rVV10 has no barrier for hopping in any other direction, as it didn't converge on the starting site.", "The adsorption energy isn't given in rev-vdW-DF2. Near r²SCAN+rVV10's site it converged to -3.65 eV, in a structure that its search didn't count as a site, and the lowest one that it did count has -3.10 eV."], "agreement_between_methods": ["The adsorption energy spans 0.221 eV among these 3 methods, or 7% of their mean size.", "They agree on the sign of each energy that more than one of them gives."], "sites_and_saddles_in_r²SCAN+rVV10": {"lowest site": {"nearest_neighbours_A": "1 H at 1.52, 1 Ge at 2.32, 1 Ge at 2.43", "height_over_the_clean_slab's_outermost_atom_A": 0.3, "most_displaced_atom_of_the_slab": "H, by 2.45 Å, with its neighbours 1 Si at 1.52 Å", "adatom's_Bader_charge_e": 0.91, "adatom's_Hirshfeld_moment_muB": 0.0, "highest_filled_and_lowest_empty_level_at_the_sampled_k_points_from_the_vacuum_eV": {"r²SCAN+rVV10": [-5.19, -4.06], "HSE06+D3(BJ)": [-5.37, -3.85]}, "atoms_around_the_adatom_A": "Si 0.00 0.00 0.00; H -1.09 -1.06 0.02; Ge -0.96 1.08 -1.82; Ge 1.42 -1.21 -1.57; H 2.38 -2.12 -0.77; Ge 0.04 -2.66 -2.97; Ge -2.80 0.07 -2.99; Ge 2.84 0.15 -3.00; Ge 0.12 2.88 -3.01"}, "other site 1": {"energy_over_the_lowest_site_eV": 0.074, "nearest_neighbours_A": "1 Ge at 2.31, 1 Ge at 2.44, 1 Ge at 2.55", "height_over_the_clean_slab's_outermost_atom_A": -1.21, "most_displaced_atom_of_the_slab": "H, by 2.29 Å, with its neighbours 1 Ge at 1.55 Å", "adatom's_Bader_charge_e": 0.41, "adatom's_Hirshfeld_moment_muB": 0.0, "highest_filled_and_lowest_empty_level_at_the_sampled_k_points_from_the_vacuum_eV": {"r²SCAN+rVV10": [-4.91, -3.83]}, "atoms_around_the_adatom_A": "Si 0.00 0.00 0.00; Ge 1.89 -1.13 0.67; Ge -0.87 -1.75 -1.46; Ge 1.91 0.93 -1.40; H 2.87 -0.35 1.59; Ge -2.40 -0.40 -2.83; Ge 0.46 2.47 -2.78; H -2.54 2.61 1.21; Ge -1.82 -3.67 -0.25; Ge -2.89 2.99 -0.23; H -2.21 -3.34 1.20"}, "other site 2": {"energy_over_the_lowest_site_eV": 0.088, "nearest_neighbours_A": "1 H at 1.49, 1 Ge at 2.33, 1 Ge at 2.37, 1 Ge at 2.46", "height_over_the_clean_slab's_outermost_atom_A": -0.76, "most_displaced_atom_of_the_slab": "H, by 2.86 Å, with its neighbours 1 Si at 1.49 Å", "adatom's_Bader_charge_e": 0.96, "adatom's_Hirshfeld_moment_muB": 0.0, "highest_filled_and_lowest_empty_level_at_the_sampled_k_points_from_the_vacuum_eV": {"r²SCAN+rVV10": [-4.79, -3.73]}, "atoms_around_the_adatom_A": "Si 0.00 0.00 0.00; H 1.01 -0.96 0.52; Ge -0.41 -0.30 -2.27; Ge 0.63 2.29 -0.02; Ge -2.17 -0.97 -0.63; H 1.23 2.85 1.29; Ge 1.20 -1.69 -3.38; Ge -1.24 3.78 -0.61; Ge 2.39 2.74 -1.79; Ge -3.93 0.78 -0.69; Ge -1.62 1.36 -3.51"}}, "in_the_other_searches": {"rev-vdW-DF2": {"lowest site": {"nearest_neighbours_A": "1 H at 1.51, 1 Ge at 2.34, 1 Ge at 2.40, 1 Ge at 2.49", "size_of_the_adatom's_moment_muB": 0.0}, "saddle of the easiest hop": {"nearest_neighbours_A": "1 H at 1.52, 1 H at 1.54, 1 Ge at 2.54, 1 Ge at 2.62", "size_of_the_adatom's_moment_muB": 0.0}}, "PBEsol": {"lowest site": {"nearest_neighbours_A": "1 H at 1.54, 1 Ge at 2.33, 1 Ge at 2.43", "size_of_the_adatom's_moment_muB": 0.0}}}, "clean_surface": {"band_edges_on_a_Γ_centred_2x2_mesh_from_the_vacuum_eV": {"r²SCAN+rVV10": [-4.9, -3.54], "HSE06+D3(BJ)": [-5.07, -3.34]}, "the_same_at_the_k_points_of_the_adatom's_runs,_which_can_miss_the_edges": {"r²SCAN+rVV10": [-4.93, -3.54], "HSE06+D3(BJ)": [-5.11, -3.32]}}, "free_atom": {"moment_muB": {"r²SCAN+rVV10": 2.0, "rev-vdW-DF2": 2.0, "PBEsol": 2.0, "HSE06+D3(BJ)": 2.0}}, "notes_on_the_results": {"doubts": ["The search in r²SCAN+rVV10 and rev-vdW-DF2 ended with a site or path that DFT hadn't converged and that might change a barrier.", "rev-vdW-DF2 converged on a lower minimum than the one given, which the search's last paths don't include, so it may have missed a lower site.", "The search met a structure in which the atom has gone beneath the surface, or displaced or reacted with its atoms, and which is 0.75 eV lower in rev-vdW-DF2 and 0.64 eV lower in PBEsol. So any barriers are those of a metastable adatom, and the barrier to that structure, which wasn't calculated, may be lower.", "In r²SCAN+rVV10 and rev-vdW-DF2 a path between sites that is lower than the hop leads down into a rearranged structure, on the corrected potential. It wasn't counted as a hop, so the atom may well sink or react before it hops, and no rates are given.", "At the lowest site one Ge–H bond has gone from 1.54 to 2.82 Å, with that H 1.52 Å from the adatom. So the adsorption energy includes a partial or whole reaction with the surface, and a hop may break and remake such bonds."]}, "run_times": ["r²SCAN+rVV10 relaxation of a clean slab (80 atoms): 104 s on 16 vCPUs (AMD EPYC).", "search for sites and paths on the learned potential PET-MAD-S v1.6.0 (81 atoms): 397 s on 8 vCPUs (Intel Xeon).", "r²SCAN+rVV10 single points that steer the search in the DFT code, 81 runs (81 atoms): 12 to 30 s each on one H100.", "search for sites and paths on the learned potential PET-MAD-S v1.6.0, corrected to the DFT points so far (81 atoms): 1,798 s on 8 vCPUs (AMD EPYC).", "search for sites and paths on the learned potential PET-MAD-S v1.6.0, corrected to the DFT points so far, 24 runs (81 atoms): 1,565 to 18,008 s each on 16 vCPUs (AMD EPYC, Intel Xeon).", "r²SCAN+rVV10 points that settle a minimum, and its search for lower states, in the DFT code, 8 runs (81 atoms): 27 to 61 s each on one H100.", "r²SCAN+rVV10 points that settle a saddle, and its search for lower states, in the DFT code, 13 runs (81 atoms): 29 to 87 s each on one H100.", "search for sites between the caps, on the learned potential PET-MAD-S v1.6.0 (81 atoms): 91 s on 16 vCPUs (AMD EPYC).", "search for sites between the caps, on the learned potential PET-OMat-S v1.0.0 (81 atoms): 45 s on 16 vCPUs (Intel Xeon).", "r²SCAN+rVV10 single point of a clean slab, with the search for lower states, in the DFT code (80 atoms): 138 s on 16 vCPUs (AMD EPYC).", "r²SCAN+rVV10 states of a free atom in the DFT code (1 atoms): 153 s on 8 vCPUs (AMD EPYC).", "r²SCAN+rVV10 single point of a clean slab, for its band edges, in the DFT code (80 atoms): 9 s on one H200.", "rev-vdW-DF2 relaxation of a clean slab, 2 runs (80 atoms): 44 to 374 s each on 16 vCPUs (AMD EPYC 9755, Intel Xeon 6975P-C).", "rev-vdW-DF2 single point of a clean slab, with the search for lower states, in the DFT code (80 atoms): 160 s on 16 vCPUs (AMD EPYC).", "rev-vdW-DF2 states of a free atom in the DFT code (1 atoms): 146 s on 8 vCPUs (AMD EPYC).", "rev-vdW-DF2 points that settle a minimum, and its search for lower states, in the DFT code, 8 runs (81 atoms): 29 to 48 s each on one H100.", "rev-vdW-DF2 single points that steer the search in the DFT code, 63 runs (81 atoms): 13 to 41 s each on one H100.", "rev-vdW-DF2 points that settle a saddle, and its search for lower states, in the DFT code, 15 runs (81 atoms): 30 to 111 s each on one H100.", "PBEsol relaxation of a clean slab, 2 runs (80 atoms): 28 to 129 s each on 16 vCPUs (Intel Xeon).", "PBEsol single point of a clean slab, with the search for lower states, in the DFT code (80 atoms): 98 s on 16 vCPUs (Intel Xeon).", "PBEsol states of a free atom in the DFT code (1 atoms): 57 s on 8 vCPUs (AMD EPYC).", "PBEsol points that settle a minimum, and its search for lower states, in the DFT code, 9 runs (81 atoms): 29 to 68 s each on one H100.", "PBEsol single points that steer the search in the DFT code, 63 runs (81 atoms): 12 to 32 s each on one H100.", "PBEsol points that settle a saddle, and its search for lower states, in the DFT code, 17 runs (81 atoms): 28 to 68 s each on one H100.", "HSE06+D3(BJ) single point of a clean slab, with the search for lower states, in the DFT code (80 atoms): 1,901 s on 32 vCPUs (AMD EPYC 9755).", "HSE06+D3(BJ) states of a free atom in the DFT code (1 atoms): 137 s on 8 vCPUs (AMD EPYC).", "HSE06+D3(BJ) single point of a clean slab, for its band edges, in the DFT code (80 atoms): 112 s on 32 vCPUs (AMD EPYC 9755).", "HSE06+D3(BJ) single points, with the search for lower states, in the DFT code (81 atoms): 33 s on one H100."]}